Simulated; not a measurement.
{"material": "Pm-3m SrMg(110) on Pnma Co₂Si(100)", "family": "joints between two conductors", "design": {"substrate": "Co2Si", "film": "SrMg", "fit": 1}, "method": "One abrupt interface between two stoichiometric slabs in vacuum, at 0 K, with the film strained to the substrate. Indices are on the axes of each space group's standard setting. Each crystal was relaxed beforehand in r²SCAN+rVV10 in VASP. The learned potential PET-MAD ranked its faces and endings, and with D3 chose the arrangement, and but for magnetic metals and some other magnets set the film's thinning and inner displacements and each slab's far face, which DFT holds as they are. r²SCAN+rVV10 in our DFT code (PAW, 480 eV, dipole correction) relaxed up to 6 Å on each side of the interface, and the same atoms of each slab alone, for up to three pairs of endings. The values are those of the pair with the highest work of separation less the cost of its two cuts, which is the potential's less what the bare slabs gain in DFT.", "check_against_measurements": {"summary": "The works were compared with published values for 30 pairs. The 6 pairs of solid elements, whose values rest on estimated surface energies, were 0.27 J/m² off (root mean square), but the 24 of a metal on a carbide, nitride or boride, mostly measured as liquid drops and then raised by 28% (the median by which the solid metals' calculated surface energies exceed their liquids' measured surface tensions), were 1.3 J/m² too high on average, and their differences hardly beat predicting none (1.15 against 1.26 J/m²). The work functions of 41 faces, nearly all of elements, were 0.31 eV off, and 0.11 eV too low on average. Works between other compounds, and the distance, are unchecked. About a fifth of the library was added after this comparison: most of its magnets, ordered alloys and semimetals, every crystal of over 24 atoms, and those with Pr, Nd or a noble gas.", "properties": {"work of separation": {"bar": "missed, with an error in a change of 1.18 J/m², against a bar of 0.45 and 1.44 for predicting no change", "least_change_taken_as_resolved": "1.45 J/m²"}, "contact potential": {"bar": "missed, with an error in a change of 0.41 eV, against a bar of 0.30 and 0.82 for predicting no change", "least_change_taken_as_resolved": "0.45 eV"}}}, "warnings": ["Co₂Si is taken to have no magnetic order, and so has no spin here, whether or not r²SCAN would give it a moment.", "Nothing tests how far the two crystals would react in time, or whether this interface could be grown. Other faces, endings or oxygen contents can give very different values."], "caution": "Some of these results are doubtful; see the notes after them.", "substrate": {"formula": "Co2Si", "space_group": "Pnma", "lattice_lengths_A": [4.798, 3.659, 6.982], "face": "(100)", "cells_in_the_ending": 1, "outer_planes_before_relaxing": "CoSi, CoSi at 0.7 Å, Co at 1.4 Å, Co at 1.8 Å", "on_the_relaxed_bare_face": "each element's outermost atom lies at a depth of 0.0 Å for Co and 0.1 Å for Si", "bare_work_function_eV": 4.77}, "film": {"formula": "SrMg", "space_group": "Pm-3m", "lattice_lengths_A": [4.179, 4.179, 4.179], "face": "(110)", "cells_in_the_ending": 1, "outer_planes_before_relaxing": "SrMg, SrMg at 3.0 Å", "on_the_relaxed_bare_face": "each element's outermost atom lies at a depth of 0.0 Å for Sr and 0.2 Å for Mg", "note": "The lattice lengths are the unstrained crystal's, and the bare levels the strained film's.", "bare_work_function_eV": 2.88}, "fit": "6 cells of SrMg(110) on 6 of Co₂Si(100), with [1-11] along [010], in 153.3 Å² and 228 atoms; the film is strained by +2.3% and +1.1% in the plane and −1.0% along its normal", "values": {"work_of_separation_J_per_m2": 2.75, "shortest_distance_across_A": 2.59, "contact_potential_eV": -1.88}, "standard_errors": {"work_of_separation_J_per_m2": 0.09, "contact_potential_eV": 0.35, "shortest_distance_across_A": 0.03}, "definitions": {"work_of_separation_J_per_m2": "The energy to part the interface into two relaxed slabs, with the film still strained.", "shortest_distance_across_A": "The shortest distance between an atom of the substrate and one of the film.", "contact_potential_eV": "The film's work function less the substrate's, on the bare faces that join.", "standard_errors": "Rough allowances for tied endings, a field in a slab, charge in r²SCAN's bands or a semimetal's gap on the k-mesh. They aren't statistical, and leave out the method's own error."}, "search": ["the learned potential PET-MAD, with D3's dispersion, relaxed 30 placings of 3 pairs of endings, and has a work of separation of 2.80 J/m² for this one", "Co₂Si ends, before relaxing and in one cell of its face, in CoSi, CoSi at 0.7 Å, Co at 1.4 Å, Co at 1.8 Å", "SrMg ends, before relaxing and in one cell of its face, in SrMg, SrMg at 3.0 Å"], "other_endings": ["in the same DFT with Co₂Si ending in Co, Co at 0.4 Å, CoSi at 1.1 Å, CoSi at 1.7 Å, which ranks 0.01 J/m² behind: contact potential −1.18 eV and work of separation 2.73 J/m², with a bare work function of 4.06 eV for Co₂Si and Mg–Co nearest across (its joined cell's furthest atom, of Mg, moved 1.56 Å; less sure, for a rearranged joined cell)", "in the same DFT with Co₂Si ending in Co, CoSi at 0.7 Å, CoSi at 1.3 Å, Co at 2.0 Å, which ranks 0.04 J/m² behind: contact potential −1.51 eV and work of separation 2.58 J/m², with a bare work function of 4.40 eV for Co₂Si and Mg–Co nearest across (its joined cell's furthest atom, of Mg, moved 1.53 Å; less sure, for a rearranged joined cell)", "another pair of endings ties with the first, in this ranking or in the potential's alone, so its values could have come first"], "bonding": "shortest distance across 2.59 Å (Mg–Co, the film's atom first); contacts within 1.17 times their covalent radii and 0.7 Å of both atoms' shortest: Mg–Co 13.7 per nm² at 2.59–2.92 Å, Mg–Si 9.8 per nm² at 2.69–2.90 Å, Sr–Co 13.7 per nm² at 2.91–3.45 Å, Sr–Si 11.7 per nm² at 3.05–3.44 Å", "structure": {"cell_A": [[7.319, 0.0, 0.0], [0.0, 20.947, 0.0], [0.0, 0.0, 35.84]], "symbols": "Co Co Co Si Si Co Co Co Co Si Si Co Co Co Co Si Si Co Co Co Co Si Si Co Co Co Co Si Si Co Co Co Co Si Si Co Co Co Co Si Si Co Co Co Co Si Si Co Co Co Co Si Si Co Co Co Co Si Si Co Co Co Co Si Si Co Co Co Co Si Si Co Co Co Co Si Si Co Co Co Co Si Si Co Co Co Co Si Si Co Co Co Co Si Si Co Co Co Co Si Si Co Co Co Co Si Si Co Co Co Co Si Si Co Co Co Co Si Si Co Co Co Co Si Si Co Co Co Co Si Si Co Co Co Co Si Si Co Co Co Co Si Si Co Co Co Co Si Si Co Co Co Co Si Si Co Co Co Co Si Si Co Co Co Co Si Si Co Co Co Co Si Si Co Co Co Co Si Si Co Sr Mg Sr Mg Sr Mg Sr Mg Sr Mg Sr Mg Sr Mg Sr Mg Sr Mg Sr Mg Sr Mg Sr Mg Sr Mg Sr Mg Sr Mg Sr Mg Sr Mg Sr Mg Sr Mg Sr Mg Sr Mg Sr Mg Sr Mg Sr Mg", "substrate_atoms": 180, "positions_from_the_learned_potential_A": [[2.75, 1.78, 7.04], [0.92, 5.12, 7.36], [0.92, 0.52, 8.11], [0.92, 2.86, 7.89], [2.75, 6.23, 8.23], [2.75, 3.98, 8.65], [2.75, 1.55, 9.32], [0.91, 5.49, 9.64], [0.91, 3.06, 10.26], [0.92, 0.76, 10.46], [2.74, 4.22, 10.92], [2.74, 6.53, 11.02], [2.74, 1.98, 11.68], [0.91, 5.02, 12.04], [0.91, 0.45, 12.68], [0.91, 2.75, 12.81], [2.74, 6.25, 13.28], [2.74, 3.94, 13.43], [2.74, 1.53, 14.07], [0.92, 5.45, 14.42], [0.91, 3.04, 15.09], [0.91, 0.74, 15.18], [2.75, 4.2, 15.72], [2.75, 6.54, 15.74], [2.73, 1.92, 16.5], [0.93, 5.05, 16.83], [0.88, 0.42, 17.44], [0.91, 2.78, 17.58], [2.75, 6.14, 17.94], [2.78, 3.89, 18.15], [2.75, 8.77, 7.04], [0.92, 12.1, 7.36], [0.92, 7.5, 8.11], [0.92, 9.84, 7.89], [2.75, 13.21, 8.23], [2.75, 10.96, 8.65], [2.75, 8.53, 9.32], [0.91, 12.47, 9.64], [0.91, 10.05, 10.26], [0.92, 7.74, 10.46], [2.74, 11.21, 10.92], [2.74, 13.51, 11.02], [2.74, 8.96, 11.68], [0.91, 12.01, 12.04], [0.91, 7.44, 12.68], [0.91, 9.74, 12.81], [2.75, 13.23, 13.28], [2.75, 10.92, 13.42], [2.75, 8.52, 14.07], [0.92, 12.43, 14.41], [0.93, 10.03, 15.09], [0.92, 7.73, 15.19], [2.76, 11.19, 15.68], [2.74, 13.52, 15.74], [2.77, 8.91, 16.49], [0.93, 12.05, 16.8], [0.93, 7.39, 17.46], [0.95, 9.74, 17.53], [2.77, 13.17, 17.95], [2.75, 10.92, 18.08], [2.75, 15.75, 7.04], [0.92, 19.08, 7.36], [0.92, 14.48, 8.11], [0.92, 16.82, 7.89], [2.75, 20.2, 8.23], [2.75, 17.94, 8.65], [2.75, 15.52, 9.32], [0.91, 19.46, 9.64], [0.91, 17.03, 10.26], [0.92, 14.72, 10.46], [2.74, 18.19, 10.92], [2.74, 20.49, 11.02], [2.74, 15.94, 11.68], [0.91, 18.99, 12.04], [0.91, 14.42, 12.68], [0.91, 16.72, 12.81], [2.74, 20.21, 13.28], [2.74, 17.9, 13.42], [2.74, 15.5, 14.07], [0.91, 19.42, 14.41], [0.9, 17.01, 15.09], [0.92, 14.71, 15.17], [2.73, 18.18, 15.68], [2.74, 20.5, 15.74], [2.74, 15.89, 16.49], [0.88, 19.03, 16.81], [0.91, 14.38, 17.43], [0.89, 16.73, 17.5], [2.7, 20.13, 17.94], [2.7, 17.9, 18.06], [6.41, 1.78, 7.04], [4.58, 5.12, 7.36], [4.58, 0.52, 8.11], [4.58, 2.86, 7.89], [6.41, 6.23, 8.23], [6.41, 3.98, 8.65], [6.41, 1.55, 9.32], [4.57, 5.49, 9.64], [4.57, 3.06, 10.26], [4.57, 0.76, 10.46], [6.4, 4.22, 10.92], [6.4, 6.53, 11.02], [6.4, 1.98, 11.68], [4.57, 5.02, 12.04], [4.57, 0.45, 12.68], [4.57, 2.75, 12.81], [6.41, 6.25, 13.28], [6.4, 3.94, 13.42], [6.4, 1.54, 14.07], [4.58, 5.45, 14.41], [4.57, 3.05, 15.09], [4.57, 0.75, 15.2], [6.41, 4.21, 15.68], [6.41, 6.53, 15.75], [6.41, 1.93, 16.5], [4.57, 5.07, 16.81], [4.55, 0.4, 17.47], [4.57, 2.76, 17.51], [6.42, 6.18, 17.97], [6.38, 3.94, 18.07], [6.41, 8.77, 7.04], [4.58, 12.1, 7.36], [4.58, 7.5, 8.11], [4.58, 9.84, 7.89], [6.41, 13.21, 8.23], [6.41, 10.96, 8.65], [6.41, 8.53, 9.32], [4.57, 12.47, 9.64], [4.57, 10.05, 10.26], [4.57, 7.74, 10.46], [6.4, 11.21, 10.92], [6.4, 13.51, 11.02], [6.4, 8.96, 11.68], [4.57, 12.01, 12.04], [4.57, 7.44, 12.68], [4.57, 9.74, 12.81], [6.4, 13.23, 13.28], [6.4, 10.92, 13.42], [6.41, 8.52, 14.07], [4.57, 12.43, 14.41], [4.59, 10.03, 15.09], [4.58, 7.73, 15.18], [6.42, 11.19, 15.7], [6.4, 13.52, 15.72], [6.42, 8.9, 16.49], [4.59, 12.04, 16.82], [4.59, 7.4, 17.44], [4.6, 9.77, 17.55], [6.42, 13.13, 17.91], [6.46, 10.89, 18.1], [6.41, 15.75, 7.04], [4.58, 19.08, 7.36], [4.58, 14.48, 8.11], [4.58, 16.82, 7.89], [6.41, 20.2, 8.23], [6.41, 17.94, 8.65], [6.41, 15.52, 9.32], [4.57, 19.46, 9.64], [4.57, 17.03, 10.26], [4.57, 14.72, 10.46], [6.4, 18.19, 10.92], [6.4, 20.49, 11.02], [6.4, 15.94, 11.68], [4.57, 18.99, 12.04], [4.57, 14.42, 12.68], [4.57, 16.72, 12.81], [6.4, 20.22, 13.28], [6.4, 17.9, 13.43], [6.4, 15.5, 14.07], [4.57, 19.42, 14.42], [4.56, 17.01, 15.09], [4.57, 14.71, 15.18], [6.39, 18.17, 15.71], [6.39, 20.5, 15.75], [6.38, 15.89, 16.49], [4.57, 19.01, 16.83], [4.59, 14.38, 17.45], [4.54, 16.74, 17.58], [6.38, 20.1, 17.96], [6.39, 17.84, 18.16], [1.11, 20.78, 28.8], [7.21, 3.33, 28.62], [5.99, 1.58, 25.84], [2.33, 1.58, 25.92], [1.24, 20.81, 22.89], [7.12, 3.3, 23.07], [6.3, 1.61, 19.9], [2.71, 1.52, 19.33], [3.55, 3.33, 28.8], [2.33, 6.82, 28.62], [1.11, 5.07, 25.84], [4.77, 5.07, 25.92], [3.51, 3.33, 22.8], [2.27, 6.87, 23.02], [0.93, 5.03, 20.18], [4.6, 5.04, 19.67], [1.11, 10.31, 28.8], [7.21, 13.8, 28.62], [5.99, 12.06, 25.84], [2.33, 12.06, 25.92], [0.88, 10.35, 22.89], [7.22, 13.8, 22.37], [4.74, 11.98, 20.14], [0.97, 12.08, 19.65], [5.99, 6.82, 28.8], [4.77, 10.31, 28.62], [3.55, 8.56, 25.84], [7.21, 8.57, 25.92], [5.88, 6.82, 22.86], [4.56, 10.17, 23.06], [2.86, 8.57, 19.89], [6.49, 8.55, 19.32], [3.55, 13.8, 28.8], [2.33, 17.29, 28.62], [1.11, 15.55, 25.84], [4.77, 15.55, 25.92], [3.52, 13.82, 23.17], [2.53, 17.41, 22.94], [2.5, 15.59, 19.87], [6.29, 15.45, 19.33], [5.99, 17.29, 28.8], [4.77, 20.78, 28.62], [3.55, 19.04, 25.84], [7.21, 19.04, 25.92], [6.27, 17.2, 22.83], [4.9, 20.87, 23.04], [4.43, 19.04, 20.15], [0.86, 18.89, 19.7]], "relaxed_positions_A": [[2.75, 1.78, 7.04], [0.92, 5.12, 7.36], [0.92, 0.52, 8.11], [0.92, 2.86, 7.89], [2.75, 6.23, 8.23], [2.75, 3.98, 8.65], [2.75, 1.55, 9.32], [0.91, 5.49, 9.64], [0.91, 3.06, 10.26], [0.92, 0.76, 10.46], [2.74, 4.22, 10.92], [2.74, 6.53, 11.02], [2.74, 1.98, 11.68], [0.91, 5.02, 12.04], [0.91, 0.45, 12.68], [0.91, 2.75, 12.81], [2.75, 6.25, 13.28], [2.74, 3.95, 13.43], [2.74, 1.53, 14.06], [0.92, 5.45, 14.43], [0.92, 3.05, 15.09], [0.91, 0.76, 15.19], [2.74, 4.22, 15.72], [2.75, 6.55, 15.72], [2.73, 1.94, 16.5], [0.93, 5.08, 16.83], [0.89, 0.42, 17.43], [0.91, 2.77, 17.61], [2.76, 6.16, 17.94], [2.76, 3.9, 18.13], [2.75, 8.77, 7.04], [0.92, 12.1, 7.36], [0.92, 7.5, 8.11], [0.92, 9.84, 7.89], [2.75, 13.21, 8.23], [2.75, 10.96, 8.65], [2.75, 8.53, 9.32], [0.91, 12.47, 9.64], [0.91, 10.05, 10.26], [0.92, 7.74, 10.46], [2.74, 11.21, 10.92], [2.74, 13.51, 11.02], [2.74, 8.96, 11.68], [0.91, 12.01, 12.04], [0.91, 7.44, 12.68], [0.91, 9.74, 12.81], [2.75, 13.23, 13.27], [2.75, 10.93, 13.42], [2.75, 8.52, 14.07], [0.92, 12.43, 14.42], [0.92, 10.03, 15.09], [0.92, 7.75, 15.22], [2.76, 11.2, 15.69], [2.75, 13.53, 15.72], [2.77, 8.93, 16.51], [0.93, 12.08, 16.8], [0.93, 7.38, 17.47], [0.95, 9.74, 17.58], [2.76, 13.18, 17.94], [2.76, 10.93, 18.04], [2.75, 15.75, 7.04], [0.92, 19.08, 7.36], [0.92, 14.48, 8.11], [0.92, 16.82, 7.89], [2.75, 20.2, 8.23], [2.75, 17.94, 8.65], [2.75, 15.52, 9.32], [0.91, 19.46, 9.64], [0.91, 17.03, 10.26], [0.92, 14.72, 10.46], [2.74, 18.19, 10.92], [2.74, 20.49, 11.02], [2.74, 15.94, 11.68], [0.91, 18.99, 12.04], [0.91, 14.42, 12.68], [0.91, 16.72, 12.81], [2.74, 20.21, 13.28], [2.74, 17.91, 13.42], [2.74, 15.5, 14.06], [0.91, 19.41, 14.42], [0.9, 17.02, 15.09], [0.91, 14.73, 15.19], [2.73, 18.19, 15.68], [2.74, 20.5, 15.74], [2.74, 15.91, 16.5], [0.88, 19.05, 16.81], [0.91, 14.38, 17.43], [0.88, 16.73, 17.56], [2.69, 20.16, 17.97], [2.7, 17.92, 18.02], [6.41, 1.78, 7.04], [4.58, 5.12, 7.36], [4.58, 0.52, 8.11], [4.58, 2.86, 7.89], [6.41, 6.23, 8.23], [6.41, 3.98, 8.65], [6.41, 1.55, 9.32], [4.57, 5.49, 9.64], [4.57, 3.06, 10.26], [4.57, 0.76, 10.46], [6.4, 4.22, 10.92], [6.4, 6.53, 11.02], [6.4, 1.98, 11.68], [4.57, 5.02, 12.04], [4.57, 0.45, 12.68], [4.57, 2.75, 12.81], [6.41, 6.25, 13.28], [6.4, 3.94, 13.42], [6.4, 1.54, 14.07], [4.58, 5.45, 14.42], [4.57, 3.05, 15.09], [4.56, 0.77, 15.23], [6.41, 4.22, 15.68], [6.41, 6.53, 15.74], [6.4, 1.95, 16.51], [4.57, 5.09, 16.81], [4.56, 0.39, 17.48], [4.57, 2.75, 17.58], [6.41, 6.2, 17.98], [6.39, 3.96, 18.03], [6.41, 8.77, 7.04], [4.58, 12.1, 7.36], [4.58, 7.5, 8.11], [4.58, 9.84, 7.89], [6.41, 13.21, 8.23], [6.41, 10.96, 8.65], [6.41, 8.53, 9.32], [4.57, 12.47, 9.64], [4.57, 10.05, 10.26], [4.57, 7.74, 10.46], [6.4, 11.21, 10.92], [6.4, 13.51, 11.02], [6.4, 8.96, 11.68], [4.57, 12.01, 12.04], [4.57, 7.44, 12.68], [4.57, 9.74, 12.81], [6.4, 13.23, 13.27], [6.4, 10.93, 13.43], [6.41, 8.51, 14.06], [4.57, 12.43, 14.42], [4.59, 10.03, 15.09], [4.59, 7.74, 15.2], [6.42, 11.2, 15.71], [6.4, 13.53, 15.71], [6.42, 8.93, 16.5], [4.6, 12.06, 16.82], [4.59, 7.4, 17.43], [4.6, 9.76, 17.6], [6.42, 13.15, 17.93], [6.45, 10.9, 18.09], [6.41, 15.75, 7.04], [4.58, 19.08, 7.36], [4.58, 14.48, 8.11], [4.58, 16.82, 7.89], [6.41, 20.2, 8.23], [6.41, 17.94, 8.65], [6.41, 15.52, 9.32], [4.57, 19.46, 9.64], [4.57, 17.03, 10.26], [4.57, 14.72, 10.46], [6.4, 18.19, 10.92], [6.4, 20.49, 11.02], [6.4, 15.94, 11.68], [4.57, 18.99, 12.04], [4.57, 14.42, 12.68], [4.57, 16.72, 12.81], [6.4, 20.21, 13.28], [6.4, 17.91, 13.43], [6.4, 15.5, 14.06], [4.57, 19.42, 14.43], [4.57, 17.02, 15.09], [4.57, 14.73, 15.2], [6.39, 18.18, 15.72], [6.39, 20.52, 15.73], [6.38, 15.91, 16.49], [4.57, 19.05, 16.83], [4.59, 14.37, 17.45], [4.54, 16.73, 17.62], [6.4, 20.12, 17.96], [6.38, 17.85, 18.13], [1.13, 20.78, 28.89], [7.23, 3.32, 28.71], [6.01, 1.58, 25.93], [2.35, 1.58, 26.01], [1.29, 20.8, 22.94], [7.13, 3.3, 23.12], [6.34, 1.61, 19.95], [2.72, 1.52, 19.35], [3.57, 3.32, 28.89], [2.35, 6.81, 28.71], [1.13, 5.07, 25.93], [4.79, 5.07, 26.01], [3.52, 3.32, 22.87], [2.26, 6.87, 23.07], [0.93, 5.03, 20.21], [4.6, 4.99, 19.68], [1.13, 10.3, 28.89], [7.23, 13.8, 28.71], [6.01, 12.05, 25.93], [2.35, 12.05, 26.01], [0.85, 10.35, 22.94], [7.25, 13.81, 22.35], [4.71, 11.98, 20.16], [0.97, 12.04, 19.65], [6.01, 6.81, 28.89], [4.79, 10.31, 28.71], [3.57, 8.56, 25.93], [7.23, 8.56, 26.01], [5.88, 6.82, 22.93], [4.51, 10.18, 23.12], [2.85, 8.55, 19.93], [6.48, 8.53, 19.34], [3.57, 13.79, 28.89], [2.35, 17.29, 28.71], [1.13, 15.54, 25.93], [4.79, 15.54, 26.01], [3.54, 13.83, 23.26], [2.53, 17.4, 22.98], [2.54, 15.58, 19.91], [6.3, 15.46, 19.34], [6.01, 17.29, 28.89], [4.79, 20.78, 28.71], [3.57, 19.03, 25.93], [7.23, 19.03, 26.01], [6.26, 17.21, 22.95], [4.95, 20.86, 23.09], [4.45, 19.02, 20.18], [0.86, 18.81, 19.72]], "largest_force_eV_per_A": 0.014}, "notes_on_the_results": {"warnings": ["The joined cell has rearranged, moving an atom of Mg in SrMg by 1.7 Å, and another search could end elsewhere.", "Co₂Si relaxed to a volume 6% under that of the measured structure from which it started."]}, "run_times": ["structure search with the learned potential PET-MAD and D3 (228 atoms): 403 s on 16 vCPUs (Intel Xeon).", "r²SCAN+rVV10 relaxation of a slab in our DFT code, 6 runs (180 to 228 atoms): 427 to 1,389 s each on 16 vCPUs (Intel Xeon).", "r²SCAN+rVV10 single point of a slab in our DFT code, 6 runs (180 to 228 atoms): 415 to 1,387 s each on 16 vCPUs (Intel Xeon).", "r²SCAN+rVV10 relaxation of a slab in our DFT code (48 atoms): 112 s on 16 vCPUs (Intel Xeon).", "r²SCAN+rVV10 single point of a slab in our DFT code (48 atoms): 105 s on 16 vCPUs (Intel Xeon)."]}